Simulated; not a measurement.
{"formula": "Sr6S5", "space_group": "C2/m", "property": "electric field gradients and quadrupole couplings", "method": {"name": "r²SCAN+rVV10", "program": "dft", "known_error": "In our tests on 74 crystals, 83 quadrupole couplings of various elements lay typically 10% from the measured ones, and within 25% four times in five, though small ones can be far off."}, "notes": ["The gradients are for atoms at rest. Vzz is the tensor's principal value of largest size. A coupling is the size of eQVzz/h, for the isotope's tabulated quadrupole moment Q (Stone, IAEA, INDC(NDS)-0833, 2021). A site's number counts its element's sites in the structure's order."], "caution": "The crystal's structure or ground state is in some doubt; see the notes after the results.", "structure": {"cell": {"a": 7.37, "b": 12.763, "c": 7.371, "beta": 109.49}, "sites": [["Sr", "4i", 0.25, 0, 0.7506], ["Sr", "8j", 0.2502, 0.1667, 0.2505], ["S", "2a", 0, 0, 0], ["S", "4g", 0, 0.3325, 0], ["S", "4h", 0, 0.1665, 0.5]], "relaxed_in": "r²SCAN+rVV10", "starting_structure": "a calculated one from the Alexandria database"}, "values": {"sites": {"Sr1": {"Vzz_1e21_V_per_m2": 1.89, "asymmetry": 0.0, "isotope": "87Sr", "quadrupole_coupling_size_MHz": 13.9, "highest_NQR_line_MHz": 2.32}, "Sr2": {"Vzz_1e21_V_per_m2": 1.87, "asymmetry": 0.01, "isotope": "87Sr", "quadrupole_coupling_size_MHz": 13.8, "highest_NQR_line_MHz": 2.3}, "S1": {"Vzz_1e21_V_per_m2": -0.22, "asymmetry": 0.59, "Vzz_axis": "along b", "isotope": "33S", "quadrupole_coupling_size_MHz": 0.371, "highest_NQR_line_MHz": 0.196}, "S2": {"Vzz_1e21_V_per_m2": -0.139, "asymmetry": 0.64, "Vzz_axis": "at 62° to its shortest bond (to Sr)", "isotope": "33S", "quadrupole_coupling_size_MHz": 0.234, "highest_NQR_line_MHz": 0.125}, "S3": {"Vzz_1e21_V_per_m2": -0.173, "asymmetry": 0.01, "Vzz_axis": "at 52° to its shortest bond (to Sr)", "isotope": "33S", "quadrupole_coupling_size_MHz": 0.29, "highest_NQR_line_MHz": 0.145}}}, "ground_state": {"method": "r²SCAN+rVV10", "program": "dft", "energy_above_hull_meV_per_atom": 41, "magnetic_order": "none"}, "notes_on_the_results": {"notes": ["By Löwdin's projections, S1's p orbital along the axis of Vzz holds 1.62 electrons, and the two across it 1.61 each on average; S2's p orbital along the axis of Vzz holds 1.62 electrons, and the two across it 1.61 each on average; S3's p orbital along the axis of Vzz holds 1.62 electrons, and the two across it 1.61 each on average. These counts move charge from anions to cations, so they compare only between sites with like neighbours, and to about 0.03 electron. So small an imbalance says little about the gradient.", "The remaining notes are on the crystal's structure and ground state.", "In r²SCAN+rVV10, a gap as narrow as this crystal's is often half the real one, or less."]}, "run_times": {"this_property": ["r²SCAN+rVV10 single point with electric field gradients (11 atoms, 5×5×5 k-mesh): 4 s on 16 vCPUs (AMD EPYC).", "r²SCAN+rVV10 single point (11 atoms, 5×5×5 k-mesh): 6 s on 16 vCPUs (AMD EPYC).", "Together these used 2.7 vCPU-minutes."]}}